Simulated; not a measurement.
{"formula": "LiPdRhO4", "space_group": "Imma", "property": "orbital make-up of the electronic states", "method": {"name": "r²SCAN, with Löwdin's projections of the states", "program": "our DFT code", "known_error": "In our tests on 61 crystals, our DFT code and VASP agreed within 0.05 eV on a centre and 1 point on a share nine times in ten, but another choice of orbitals often changes a share by 10 to 60% of itself, and typically moves a centre by 0.1 eV, or by 0.3 for an early metal's d and 0.7 for a metal's p."}, "notes": ["Our DFT code projects the states on free atoms' orbitals, made orthogonal by Löwdin's method, and our own script averages over energy, so counts and shares are approximate.", "A shell's centre is the mean energy of the middle 80% of its filled states, over all its element's atoms, and its marks are the means around their 10% and 90% points. Its count includes its share of the bonds, so a formally empty shell has one too.", "What a shell has below the lowest energy that is counted, as in the 2s bands of N, O and F, is left out, so its count can be short.", "Energies are from the valence-band top, and states are counted down to −12 eV. A shell may have gaps between its marks, so its centre is a mean and needn't be a level. Weight in a distant band can pull a mark far out, and the centre too.", "The shares of the highest filled and the lowest empty state are means over any states that are degenerate with them. Those within 0.3 eV can differ, since a flatter band nearby can outweigh that state.", "The rest of the states lies in shells that aren't named, such as most elements' outer s, or in no orbital, as between the atoms. Most metals' empty p shells aren't projected on, so their neighbours' counts and shares take in part of that weight."], "caution": "The crystal's structure or ground state is in some doubt; see the notes after the results.", "structure": {"cell": {"a": 6.021, "b": 6.042, "c": 8.512}, "sites": [["Li", "4e", 0, 0.25, 0.6185], ["Pd", "4c", 0.25, 0.25, 0.25], ["Rh", "4a", 0, 0, 0], ["O", "8h", 0, 0.0258, 0.2388], ["O", "8i", 0.2258, 0.25, 0.0143]], "relaxed_in": "r²SCAN", "starting_structure": "a calculated one from the Alexandria database"}, "values": {"filled_shells": {"Pd 4d": {"electrons_per_atom": 7.9, "centre_eV": -4.57, "lower_mark_eV": -7.1, "upper_mark_eV": -1.9}, "Rh 4d": {"electrons_per_atom": 7.2, "centre_eV": -2.39, "lower_mark_eV": -6.4, "upper_mark_eV": -0.3}, "O 2p": {"electrons_per_atom": 4.9, "centre_eV": -4.45, "lower_mark_eV": -6.8, "upper_mark_eV": -1.6}}, "shares_within_0.3_eV_of_the_valence_band_top_percent": {"Rh 4d": 65, "O 2p": 31, "Pd 4d": 2, "the rest": 2}, "shares_within_0.3_eV_of_the_conduction_band_bottom_percent": {"Pd 4d": 43, "O 2p": 39, "Rh 4d": 6, "the rest": 12}, "shares_of_the_highest_filled_state_percent": {"Rh 4d": 64, "O 2p": 35, "the rest": 1}, "shares_of_the_lowest_empty_state_percent": {"Pd 4d": 49, "O 2p": 35, "the rest": 17}}, "ground_state": {"method": "r²SCAN", "program": "our DFT code", "energy_above_hull_meV_per_atom": 14, "magnetic_order": "none"}, "notes_on_the_results": {"notes": ["The remaining notes are on the crystal's structure and ground state.", "In r²SCAN, a gap as narrow as this crystal's is often half the real one, or less."]}, "run_times": {"this_property": ["Our DFT code, r²SCAN single point with density of states (14 atoms, 7×7×7 k-mesh, 13×13×13 k-mesh for the density of states): 37 s on 16 vCPUs (Intel Xeon)."]}}